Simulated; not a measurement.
{"formula": "CaCo4Sn12", "space_group": "Im-3", "property": "electric field gradients and quadrupole couplings", "method": {"name": "r²SCAN", "program": "dft", "known_error": "In our tests on 74 crystals, none a known magnet or with a U, 83 quadrupole couplings lay typically 10% from the measured ones, but small ones can be far off, and in four salts with nearly degenerate d orbitals Fe's Mössbauer splittings were mostly 1.6 to 3 times too large."}, "notes": ["The gradients are for atoms at rest. Vzz is the tensor's principal value of largest size. A coupling is the size of eQVzz/h, for the isotope's tabulated quadrupole moment Q (Stone, IAEA, INDC(NDS)-0833, 2021).", "Spin–orbit coupling is left out, which can move the gradients at and beside Sn. In our tests it moved some heavy elements' by next to nothing, and Bi's in Bi₂Se₃ by over half.", "The gradients are those of the magnetic state, whose order, uneven filling of the orbitals or slight distortion can give a site a gradient or an asymmetry that the structure's symmetry forbids. Where it makes a site's atoms differ, the largest is given. An NQR line leaves out the hyperfine field of that order, which would split it.", "The remaining notes are on the crystal's structure and ground state.", "r²SCAN puts the magnetic metals Cr, Fe and Co too low in energy beside many of their compounds, so one that has been made can seem unstable, most of all where that element is among its competing phases. r²SCAN puts grey tin, the reference for Sn, about 0.1 eV per atom too far below white tin, the metal (against the real difference in Mehl et al., arXiv:2010.07168). So a metal's formation energy can be about 0.1 eV too high for each Sn atom, as our fit to measured intermetallics also finds, with a wide scatter. That changes its energy above the hull only where elemental Sn is a competing phase.", "r²SCAN can give a metal moments that are too large, or that the real one lacks, and can choose the wrong order."], "caution": "Some of these results are doubtful; see the notes after them.", "values": {"sites": {"Ca": {"Vzz_1e21_V_per_m2": -0.03}, "Co": {"Vzz_1e21_V_per_m2": 5.29, "asymmetry": 0.44, "Vzz_axis": "along ⟨111⟩", "isotope": "59Co", "quadrupole_coupling_size_MHz": 53.7, "highest_NQR_line_MHz": 11.3}, "Sn": {"Vzz_1e21_V_per_m2": -22.0, "asymmetry": 0.34}}}, "structure": {"cell": {"a": 9.189}, "sites": [["Ca", "2a", 0, 0, 0], ["Co", "8c", 0.25, 0.25, 0.25], ["Sn", "24g", 0, 0.1699, 0.3316]], "relaxed_in": "r²SCAN", "starting_structure": "a calculated one from the Alexandria database"}, "ground_state": {"method": "r²SCAN", "program": "dft", "energy_above_hull_meV_per_atom": 141, "magnetic_order": "antiferromagnetic", "kind_of_order_is_decided_in_this_method": false}, "notes_on_the_results": {"notes": ["By Löwdin's projections, Co's d orbitals hold 8.04 electrons, and dxy + dx²−y² − (dxz + dyz)/2 − dz² is +0.14, with z along the axis of Vzz. These counts move charge from anions to cations, so they compare only between sites with like neighbours, and to about 0.03 electron. A positive imbalance makes Vzz more positive, but uneven p orbitals, which aren't counted, often outweigh it.", "At Ca and Sn, a coarser mesh of k-points may change the gradient by up to a quarter, or by 0.04 × 10²¹ V/m² where it is small.", "At Ca the asymmetry comes out as 0.71, and 43Ca's coupling and highest NQR line as 0.034 and 0.007 MHz. Only Vzz is given as a value, and it shows only that the gradient is near zero, since in a metal so small a one may be mostly the k-mesh's noise.", "The remaining notes are on the crystal's structure and ground state.", "The magnetic order is undecided, since the lowest states are too close to rank with confidence."]}, "run_times": {"this_property": ["r²SCAN single point with electric field gradients, 2 runs (34 atoms, spin-polarised): 3.4 min (128 k-points) and 3.4 min (5×5×5 k-mesh) on 16 vCPUs (Intel Xeon).", "r²SCAN single point (34 atoms, 128 k-points, spin-polarised): 3.7 min on 16 vCPUs (Intel Xeon).", "Together these used 2.8 vCPU-hours."]}}